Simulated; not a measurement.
{"formula": "SrCaAg2F6", "space_group": "P2_1/c", "property": "effective masses", "method": {"name": "r²SCAN without spin–orbit coupling or phonons, as the bare bands' conductivity masses, averaged over each edge's carriers at 300 K", "program": "The DFT code and BoltzTraP2 26.3.1", "known_error": "We have no test on bands as narrow as its holes', whose masses depend strongly on the functional, and whose real carriers often hop as small polarons, while in our tests the electrons' masses of 12 semiconductors were 8% off HSE06's."}, "notes": ["A carrier's mass is the harmonic mean over directions.", "The distance to the next band is the least at one k-point, among the states within 0.1 eV of the edge.", "Values are capped at 50 mₑ. A heavier mass is only rough, and the interpolation's noise can make it far too light.", "Coordinates of k are in the reciprocal axes of the conventional cell.", "The remaining notes are on the crystal's structure and ground state.", "r²SCAN puts Cu's and Ag's filled d levels too high, so such a compound's gap is typically 1 to 2 eV too narrow, and can close."], "values": {"electron_mass_mₑ": 0.56, "electron_masses_by_direction_mₑ": {"along b": 0.54, "at 14° from [10−1]": 0.56, "at 22° from [101]": 0.57}, "electron_density_of_states_mass_mₑ": 0.55, "effective_density_of_conduction_states_at_300_K_per_cm3": 1e+19, "conduction_bottom_at": "Γ", "distance_to_the_next_conduction_band_eV": 1.7, "hole_mass_mₑ": 7.6, "hole_masses_by_direction_mₑ": {"along b": 3.6, "along a": 8.9, "normal to the ab plane": "over 50"}, "hole_density_of_states_mass_mₑ": 13, "effective_density_of_valence_states_at_300_K_per_cm3": 1.1e+21, "valence_top_at": "zone-boundary point k = (0.5, 0, 0)", "distance_to_the_next_valence_band_eV": 0.0}, "structure": {"cell": {"a": 5.97, "b": 6.201, "c": 10.456, "beta": 124.26}, "sites": [["Ag", "4e", 0.2695, 0.0609, 0.7504], ["Sr", "2a", 0, 0, 0], ["Ca", "2d", 0.5, 0, 0.5], ["F", "4e", 0.1291, 0.0834, 0.2608], ["F", "4e", 0.262, 0.6778, 0.0709], ["F", "4e", 0.4051, 0.1957, 0.0765]], "relaxed_in": "r²SCAN", "starting_structure": "a calculated one from the Alexandria database"}, "ground_state": {"method": "r²SCAN", "program": "dft", "energy_above_hull_meV_per_atom": 94, "magnetic_order": "none"}, "notes_on_the_results": {"notes": ["Holes, whose edge lies at the zone-boundary point k = (0.5, 0, 0): 3.60 mₑ along b, 8.94 along a and 180 normal to the ab plane, with a harmonic mean of 7.60. Their density-of-states mass, with all bands and valleys, is 12.8 mₑ. Two bands meet at the edge, to within 5 meV."]}, "run_times": {"this_property": ["r²SCAN single point with band energies, 5 runs (20 atoms, 36 k-points): from 11 s (bands at 55 k-points) to 27 s (bands at 320 k-points) on 16 vCPUs (AMD EPYC), summing to 1.7 min.", "r²SCAN single point with band energies (20 atoms, 36 k-points, bands at 1 k-point): 14 s on 4 vCPUs (AMD EPYC).", "BoltzTraP2, band interpolation and Boltzmann transport (20 atoms, 9 bands, 450 irreducible k-points): 6 s on 4 vCPUs (Intel Xeon).", "Together these used 29 vCPU-minutes."]}}